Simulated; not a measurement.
{"series": "added H (1 for each (1×1) cell), on bare (100) faces of the class: group IV", "what_changes": "the material, and with it the slab's cell and thickness", "about": "These values are gathered from the members' own records, and the series may have further members that aren't given here. A pair of members is compared in the methods that have both. The methods disagree on it if two put it in opposite orders, each by more than any stated margin, and it's otherwise too close to tell if one is within that margin. Signs are counted likewise. A percentage is null where the mean size is within the margin. Agreement between methods doesn't show that they're right.", "quantities": [{"quantity": "the mean energy of 1/2 H₂(g) → H(surface), in eV", "methods_and_checks": ["r²SCAN+rVV10, on the lowest structures that a search on learned potentials and DFT's relaxations found. A mean or a change counts from the starting surface. RPBE, rev-vdW-DF2 and HSE06 are single points on the r²SCAN+rVV10 structures and lattice, and of those only rev-vdW-DF2 has dispersion. The cell keeps the untreated lattice, so a modified layer can be strained. Energies have no zero-point, thermal or spin–orbit terms, and none is a barrier. Against measurements, r²SCAN+rVV10 overbound atoms on metals by a mean 12% of their bonds (28% for halogens), where RPBE erred by 5%, and its shifts of levels were off by 38%. Both missed our marks. No binding energy was checked on a semiconductor."], "members": [{"member": "bare Ge(100), with buckled dimers (p(2×2)), at 6.3 per nm²", "note": "The added atoms lie on the surface, and break none of its back bonds.", "r²SCAN+rVV10": -0.66, "RPBE": -0.38, "rev-vdW-DF2": -0.44, "HSE06": -0.65}, {"member": "bare Si(100), with buckled dimers (p(2×2)), at 6.8 per nm²", "note": "The added atoms lie on the surface, and break none of its back bonds.", "r²SCAN+rVV10": -1.08, "RPBE": -0.88, "rev-vdW-DF2": -0.95, "HSE06": -1.09}, {"member": "bare Si₀.₅Ge₀.₅(100), with buckled dimers (p(2×2)), at 6.5 per nm²", "note": "The added atoms lie on the surface, and break none of its back bonds.", "r²SCAN+rVV10": -0.85, "RPBE": -0.6, "rev-vdW-DF2": -0.67, "HSE06": -0.85}, {"member": "bare diamond(100), with symmetric dimers (2×1), at 15.8 per nm²", "note": "The added atoms lie on the surface, and break none of its back bonds.", "r²SCAN+rVV10": -2.01, "RPBE": -1.79, "rev-vdW-DF2": -1.88, "HSE06": -2.04}], "agreement": {"margin": 0.03, "all methods": {"on_each_member's_sign": {"agree": 4, "disagree": 0}, "on_each_pair's_order": {"agree": 6, "disagree": 0}}, "RPBE against r²SCAN+rVV10": {"on_each_member's_sign": {"agree": 4, "disagree": 0}, "on_each_pair's_order": {"agree": 6, "disagree": 0}, "mean_difference": 0.237, "mean_absolute_difference_as_percent_of_the_mean_size": 20.7, "mean_absolute_difference_in_changes_between_members_as_percent_of_their_mean_size": 6.3}, "rev-vdW-DF2 against r²SCAN+rVV10": {"on_each_member's_sign": {"agree": 4, "disagree": 0}, "on_each_pair's_order": {"agree": 6, "disagree": 0}, "mean_difference": 0.165, "mean_absolute_difference_as_percent_of_the_mean_size": 14.3, "mean_absolute_difference_in_changes_between_members_as_percent_of_their_mean_size": 7.5}, "HSE06 against r²SCAN+rVV10": {"on_each_member's_sign": {"agree": 4, "disagree": 0}, "on_each_pair's_order": {"agree": 6, "disagree": 0}, "mean_difference": -0.0075, "mean_absolute_difference_as_percent_of_the_mean_size": 1.1, "mean_absolute_difference_in_changes_between_members_as_percent_of_their_mean_size": 3.0}}}, {"quantity": "the rise of the vacuum level over the slab's inside, in eV", "methods_and_checks": ["r²SCAN+rVV10, on the lowest structures that a search on learned potentials and DFT's relaxations found. A mean or a change counts from the starting surface. RPBE, rev-vdW-DF2 and HSE06 are single points on the r²SCAN+rVV10 structures and lattice, and of those only rev-vdW-DF2 has dispersion. The cell keeps the untreated lattice, so a modified layer can be strained. Energies have no zero-point, thermal or spin–orbit terms, and none is a barrier. Against measurements, r²SCAN+rVV10 overbound atoms on metals by a mean 12% of their bonds (28% for halogens), where RPBE erred by 5%, and its shifts of levels were off by 38%. Both missed our marks. No binding energy was checked on a semiconductor."], "members": [{"member": "bare Ge(100), with buckled dimers (p(2×2)), at 6.3 per nm²", "r²SCAN+rVV10": -0.21, "RPBE": -0.07, "rev-vdW-DF2": -0.07, "HSE06": -0.15}, {"member": "bare Si(100), with buckled dimers (p(2×2)), at 6.8 per nm²", "r²SCAN+rVV10": -0.41, "RPBE": -0.32, "rev-vdW-DF2": -0.32, "HSE06": -0.39}, {"member": "bare Si₀.₅Ge₀.₅(100), with buckled dimers (p(2×2)), at 6.5 per nm²", "r²SCAN+rVV10": -0.32, "RPBE": -0.19, "rev-vdW-DF2": -0.19, "HSE06": -0.27}, {"member": "bare diamond(100), with symmetric dimers (2×1), at 15.8 per nm²", "r²SCAN+rVV10": -2.62, "RPBE": -2.6, "rev-vdW-DF2": -2.64, "HSE06": -2.69}], "agreement": {"margin": 0.03, "all methods": {"on_each_member's_sign": {"agree": 4, "disagree": 0}, "on_each_pair's_order": {"agree": 6, "disagree": 0}}, "RPBE against r²SCAN+rVV10": {"on_each_member's_sign": {"agree": 4, "disagree": 0}, "on_each_pair's_order": {"agree": 6, "disagree": 0}, "mean_difference": 0.095, "mean_absolute_difference_as_percent_of_the_mean_size": 10.7, "mean_absolute_difference_in_changes_between_members_as_percent_of_their_mean_size": 5.5}, "rev-vdW-DF2 against r²SCAN+rVV10": {"on_each_member's_sign": {"agree": 4, "disagree": 0}, "on_each_pair's_order": {"agree": 6, "disagree": 0}, "mean_difference": 0.085, "mean_absolute_difference_as_percent_of_the_mean_size": 10.7, "mean_absolute_difference_in_changes_between_members_as_percent_of_their_mean_size": 7.1}, "HSE06 against r²SCAN+rVV10": {"on_each_member's_sign": {"agree": 4, "disagree": 0}, "on_each_pair's_order": {"agree": 6, "disagree": 0}, "mean_difference": 0.015, "mean_absolute_difference_as_percent_of_the_mean_size": 5.6, "mean_absolute_difference_in_changes_between_members_as_percent_of_their_mean_size": 5.7}}}]}